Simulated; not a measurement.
{"material": "CuPd(110) on MoO₃(100) (molybdite structure)", "family": "metal films on oxides and halides", "design": {"metal": "CuPd(110)", "substrate": "MoO3(100)"}, "interface": "CuPd(110) on MoO₃(100) (molybdite structure)", "metal_structure": "caesium chloride", "model": "A clean film on a clean face, at 0 K. It is strained to a common cell with at least six of its atoms to a layer, and never to a smaller one or a multiple of that, even where the two lattices match, so it usually meets the face at many different sites. The work of adhesion is the work to part them, or twice the metal's surface energy if that is less. The contact angle follows from it by the Young–Dupré equation.", "method": "r²SCAN+rVV10 with PAW at 450 eV, in the DFT code. The learned potential PET-MAD searched for the face's reconstruction and the film's placing, and DFT relaxed the lowest that it found, with the ceramic's lower half held and the film's outer layers rigid. There is no dipole correction. Each material's crystal and surface energy, and an insulator's band edges, were calculated once beforehand, and aren't among this design's timed runs.", "check_against_measurements": {"summary": "The work of adhesion was compared with published wetting, mostly read at second hand (Harding 1970, Ogino 1973, Li 1992, Gladkikh 2015, and others). Nearly all is of liquid drops, whose works were divided by 0.78, the median ratio of the liquids' measured tensions to the calculated surface energies. On 46 pairs, changes were 0.73 J/m² off, against 0.84 for predicting none, but changes of substrate alone were no better than predicting none, and Fe, Co and Ni on silica came out about 1 J/m² too low. So the least change is supported only for a change of metal. A single contact angle, fitted to all pairs, does better, at 0.60. Pairs that reacted in the laboratory were left out, though some are allowed here, such as Ti on MgO. The angle was not scored, and the height and the barrier are unchecked. Three pairs that were found later, on Y₂O₃ and BaTiO₃, were missed by 0.4 to 0.6 J/m², and leave those figures nearly as they are. Only 16 of the listed crystals were compared, so the rest are unchecked, as are films of Sb, Bi and compounds.", "properties": {"work of adhesion": {"bar": "missed, with an error in a change of 0.73 J/m² where at most 0.45 was allowed, and 73% of signs right where 80% were needed", "least_change_taken_as_resolved": "0.8 J/m²"}}, "failed": {"a work of adhesion's change between two substrates": "an error in a change of 0.68 J/m², against a bar of 0.45 and 0.60 for predicting no change"}}, "warnings": ["A barrier below about 1 eV may be no barrier at all, since r²SCAN's Fermi level stops near its own conduction edge, which lies up to 0.8 eV below HSE06's.", "There is no Hubbard U, and no spin unless the metal is a magnet, so electrons that pass to the oxide's cations are poorly described.", "The film is perfectly ordered, and none of its elements is let gather at a face. Its contact angle is only formal."], "work_of_adhesion_J_per_m2": 0.82, "work_to_part_J_per_m2": 0.82, "work_to_part_before_sides_relax_J_per_m2": 1.14, "work_to_part_by_PET_MAD_J_per_m2": 0.67, "given_back_as_sides_relax_J_per_m2": {"film": 0.02, "ceramic": 0.3}, "contact_angle_degrees": 125, "metal_surface_energy_J_per_m2": 1.95, "ceramic_surface_energy_mean_of_both_faces_J_per_m2": 0.21, "first_layer_above_highest_ceramic_atom_angstrom": 1.83, "first_layer_to_nearest_ceramic_atom": {"Cu–O": {"least_angstrom": 1.97, "mean_angstrom": 2.3, "film_atoms": 6, "film_atoms_near_the_least": 4, "near_means_within_angstrom": 0.35}, "Cu–Mo": {"least_angstrom": 3.59, "mean_angstrom": 3.83, "film_atoms": 6, "film_atoms_near_the_least": 4, "near_means_within_angstrom": 0.35}, "Pd–O": {"least_angstrom": 2.05, "mean_angstrom": 2.46, "film_atoms": 6, "film_atoms_near_the_least": 2, "near_means_within_angstrom": 0.35}, "Pd–Mo": {"least_angstrom": 3.76, "mean_angstrom": 3.95, "film_atoms": 6, "film_atoms_near_the_least": 5, "near_means_within_angstrom": 0.35}}, "in_the_top_angstrom_of_a_cell_of_the_bare_face": "1 O", "area_angstrom2": 71.8, "film_principal_strains": [0.0072, -0.0451], "angle_as_laid_between_film_shortest_in_plane_bond_and_face_shortest_repeat_degrees": 7.6, "k_mesh": [3, 3, 1], "electron_barrier_with_HSE06_edges_eV": 0.4, "ceramic_HSE06_gap_on_its_mesh_eV": 3.27, "barrier_range_over_the_middle_atoms_eV": 0.49, "barrier_definition": "The bulk's HSE06 conduction edge, lined up on the electrostatic potential at the slab's middle atoms, less the slab's r²SCAN+rVV10 Fermi level. The range is the span of those atoms' line-ups. That span is between single sites of a thin, relaxed slab, and isn't the mean's error. In 173 test designs the innermost atoms alone moved the mean by at most about 0.25 eV.", "bulk_HSE06_and_r2SCAN_edges_seconds_on_16_CPUs": 131, "crystals": ["MoO₃ is indexed in Pnma, with a = 13.792 Å, b = 3.677 Å, c = 3.905 Å, as DFT relaxed it.", "CuPd is indexed in Pm-3m, with a = 2.966 Å, as DFT relaxed it. It started from the Crystallography Open Database's entry 9008813, which PET-MAD relaxed first."], "structure_relaxed_by_PET_MAD": {"cell_angstrom": [[-7.353, 3.905, 0.0], [-3.677, -7.81, 0.0], [0.0, 0.0, 32.607]], "elements": ["O", "O", "O", "O", "O", "Mo", "Mo", "Mo", "Mo", "Mo", "O", "O", "O", "O", "O", "O", "O", "O", "O", "O", "O", "O", "O", "O", "O", "O", "O", "O", "O", "O", "Mo", "Mo", "Mo", "Mo", "Mo", "O", "O", "O", "O", "O", "O", "O", "O", "O", "O", "Mo", "Mo", "Mo", "Mo", "Mo", "O", "O", "O", "O", "O", "O", "O", "O", "O", "O", "O", "O", "O", "O", "O", "O", "O", "O", "O", "O", "Mo", "Mo", "Mo", "Mo", "Mo", "O", "O", "O", "O", "O", "Pd", "Pd", "Pd", "Pd", "Pd", "Pd", "Cu", "Cu", "Cu", "Cu", "Cu", "Cu", "Pd", "Pd", "Pd", "Pd", "Pd", "Pd", "Cu", "Cu", "Cu", "Cu", "Cu", "Cu", "Pd", "Pd", "Pd", "Pd", "Pd", "Pd", "Cu", "Cu", "Cu", "Cu", "Cu", "Cu", "Pd", "Pd", "Pd", "Pd", "Pd", "Pd", "Cu", "Cu", "Cu", "Cu", "Cu", "Cu"], "positions_angstrom": [[-4.598, -1.819, 5.5], [-4.598, 2.086, 5.5], [-0.921, -1.819, 5.5], [-4.598, -5.724, 5.5], [-8.274, -1.819, 5.5], [-4.598, -1.655, 7.159], [-4.598, 2.25, 7.159], [-0.921, -1.655, 7.159], [-4.598, -5.56, 7.159], [-8.274, -1.655, 7.159], [-4.598, -3.825, 7.38], [-4.598, 0.08, 7.38], [-8.274, 0.08, 7.38], [-0.921, 0.08, 7.38], [-8.274, -3.825, 7.38], [-6.436, -1.954, 7.696], [-6.436, 1.951, 7.696], [-2.76, -1.954, 7.696], [-6.436, -5.859, 7.696], [-2.76, -5.859, 7.696], [-4.597, -1.952, 9.528], [-4.597, 1.953, 9.528], [-0.921, -1.952, 9.528], [-4.597, -5.857, 9.528], [-8.274, -1.952, 9.528], [-6.436, -0.08, 9.838], [-10.112, -3.985, 9.838], [-2.759, -0.08, 9.838], [-6.436, -3.985, 9.838], [-2.759, -3.985, 9.838], [-6.435, -2.256, 10.062], [-6.435, 1.65, 10.062], [-2.759, -2.256, 10.062], [-6.435, -6.161, 10.062], [-10.112, -2.256, 10.062], [-6.434, -2.087, 11.723], [-6.434, 1.818, 11.723], [-2.758, -2.087, 11.723], [-6.434, -5.992, 11.723], [-10.111, -2.087, 11.723], [-4.593, -0.149, 12.562], [-8.249, -4.042, 12.551], [-0.934, -0.128, 12.551], [-4.592, -4.041, 12.55], [-8.26, -0.126, 12.563], [-4.587, -0.301, 14.214], [-8.251, -4.209, 14.204], [-0.92, -0.294, 14.203], [-4.583, -4.199, 14.2], [-8.264, -0.297, 14.215], [-4.585, -2.045, 14.466], [-4.579, 1.858, 14.446], [-8.264, 1.869, 14.444], [-4.585, -5.943, 14.446], [-8.252, -2.042, 14.44], [-6.411, -3.931, 14.83], [-6.414, -0.018, 14.842], [-2.753, -3.923, 14.817], [-2.758, -0.013, 14.834], [-10.097, -3.924, 14.798], [-4.578, -0.031, 16.691], [-8.256, -3.933, 16.562], [-0.905, -0.015, 16.566], [-4.588, -3.931, 16.69], [-8.262, -0.026, 16.584], [-6.425, -1.904, 16.939], [-6.421, 1.992, 16.938], [-2.742, -1.901, 16.915], [-6.426, -5.815, 17.0], [-2.74, -5.775, 16.933], [-6.438, -3.631, 17.086], [-6.431, 0.268, 17.078], [-2.738, -3.629, 17.084], [-2.727, 0.259, 17.094], [-10.095, -3.61, 17.016], [-6.565, -3.816, 18.825], [-6.52, 0.029, 18.818], [-2.645, -3.776, 18.829], [-2.583, 0.002, 18.824], [-10.079, -3.858, 18.718], [-7.542, 1.361, 20.786], [-11.236, 3.31, 20.783], [-8.785, -1.273, 20.799], [-12.453, 0.691, 20.785], [-10.014, -3.861, 20.795], [-13.677, -1.911, 20.788], [-10.0, 1.026, 20.585], [-6.331, -0.932, 20.541], [-11.239, -1.6, 20.763], [-7.562, -3.556, 20.555], [-12.46, -4.173, 20.541], [-8.768, -6.113, 20.769], [-9.37, 2.31, 22.772], [-5.704, 0.329, 22.845], [-10.598, -0.262, 22.853], [-6.93, -2.23, 22.768], [-11.839, -2.933, 22.85], [-8.141, -4.801, 22.854], [-8.152, 0.043, 22.892], [-11.826, 1.99, 22.877], [-9.391, -2.555, 22.898], [-13.041, -0.624, 22.891], [-10.588, -5.188, 22.898], [-14.294, -3.203, 22.894], [-7.502, 1.323, 25.01], [-11.179, 3.276, 25.01], [-8.728, -1.28, 25.01], [-12.404, 0.672, 25.01], [-9.953, -3.884, 25.01], [-13.63, -1.931, 25.01], [-9.953, 0.998, 25.01], [-6.277, -0.955, 25.01], [-11.179, -1.606, 25.01], [-7.502, -3.558, 25.01], [-12.404, -4.209, 25.01], [-8.728, -6.162, 25.01], [-9.34, 2.3, 27.107], [-5.664, 0.347, 27.107], [-10.566, -0.304, 27.107], [-6.89, -2.256, 27.107], [-11.792, -2.907, 27.107], [-8.115, -4.86, 27.107], [-8.115, 0.022, 27.107], [-11.792, 1.974, 27.107], [-9.341, -2.582, 27.107], [-13.017, -0.629, 27.107], [-10.566, -5.185, 27.107], [-14.243, -3.233, 27.107]]}, "structure_relaxed_by_DFT": {"cell_angstrom": [[-7.353, 3.905, 0.0], [-3.677, -7.81, 0.0], [0.0, 0.0, 32.607]], "elements": ["O", "O", "O", "O", "O", "Mo", "Mo", "Mo", "Mo", "Mo", "O", "O", "O", "O", "O", "O", "O", "O", "O", "O", "O", "O", "O", "O", "O", "O", "O", "O", "O", "O", "Mo", "Mo", "Mo", "Mo", "Mo", "O", "O", "O", "O", "O", "O", "O", "O", "O", "O", "Mo", "Mo", "Mo", "Mo", "Mo", "O", "O", "O", "O", "O", "O", "O", "O", "O", "O", "O", "O", "O", "O", "O", "O", "O", "O", "O", "O", "Mo", "Mo", "Mo", "Mo", "Mo", "O", "O", "O", "O", "O", "Pd", "Pd", "Pd", "Pd", "Pd", "Pd", "Cu", "Cu", "Cu", "Cu", "Cu", "Cu", "Pd", "Pd", "Pd", "Pd", "Pd", "Pd", "Cu", "Cu", "Cu", "Cu", "Cu", "Cu", "Pd", "Pd", "Pd", "Pd", "Pd", "Pd", "Cu", "Cu", "Cu", "Cu", "Cu", "Cu", "Pd", "Pd", "Pd", "Pd", "Pd", "Pd", "Cu", "Cu", "Cu", "Cu", "Cu", "Cu"], "positions_angstrom": [[-4.598, -1.819, 5.5], [-4.598, 2.086, 5.5], [-0.921, -1.819, 5.5], [-4.598, -5.724, 5.5], [-8.274, -1.819, 5.5], [-4.598, -1.655, 7.159], [-4.598, 2.25, 7.159], [-0.921, -1.655, 7.159], [-4.598, -5.56, 7.159], [-8.274, -1.655, 7.159], [-4.598, -3.825, 7.38], [-4.598, 0.08, 7.38], [-8.274, 0.08, 7.38], [-0.921, 0.08, 7.38], [-8.274, -3.825, 7.38], [-6.436, -1.954, 7.696], [-6.436, 1.951, 7.696], [-2.76, -1.954, 7.696], [-6.436, -5.859, 7.696], [-2.76, -5.859, 7.696], [-4.597, -1.952, 9.528], [-4.597, 1.953, 9.528], [-0.921, -1.952, 9.528], [-4.597, -5.857, 9.528], [-8.274, -1.952, 9.528], [-6.436, -0.08, 9.838], [-10.112, -3.985, 9.838], [-2.759, -0.08, 9.838], [-6.436, -3.985, 9.838], [-2.759, -3.985, 9.838], [-6.435, -2.256, 10.062], [-6.435, 1.65, 10.062], [-2.759, -2.256, 10.062], [-6.435, -6.161, 10.062], [-10.112, -2.256, 10.062], [-6.434, -2.087, 11.723], [-6.434, 1.818, 11.723], [-2.758, -2.087, 11.723], [-6.434, -5.992, 11.723], [-10.111, -2.087, 11.723], [-4.592, -0.139, 12.547], [-8.239, -4.032, 12.539], [-0.933, -0.118, 12.533], [-4.593, -4.024, 12.538], [-8.255, -0.118, 12.548], [-4.585, -0.266, 14.207], [-8.245, -4.175, 14.199], [-0.917, -0.26, 14.194], [-4.58, -4.165, 14.197], [-8.259, -0.264, 14.208], [-4.583, -2.026, 14.436], [-4.577, 1.876, 14.42], [-8.261, 1.888, 14.413], [-4.58, -5.925, 14.412], [-8.25, -2.023, 14.416], [-6.409, -3.938, 14.815], [-6.414, -0.027, 14.82], [-2.746, -3.93, 14.795], [-2.755, -0.022, 14.811], [-10.093, -3.934, 14.774], [-4.581, 0.013, 16.648], [-8.253, -3.881, 16.536], [-0.9, 0.043, 16.52], [-4.582, -3.882, 16.63], [-8.257, 0.029, 16.554], [-6.431, -1.905, 16.976], [-6.417, 1.997, 16.945], [-2.733, -1.892, 16.93], [-6.427, -5.815, 17.015], [-2.732, -5.769, 16.944], [-6.428, -3.663, 17.097], [-6.427, 0.247, 17.085], [-2.735, -3.654, 17.087], [-2.724, 0.228, 17.094], [-10.093, -3.633, 17.01], [-6.494, -3.824, 18.842], [-6.503, 0.055, 18.823], [-2.666, -3.768, 18.825], [-2.6, 0.009, 18.83], [-10.109, -3.849, 18.71], [-7.548, 1.37, 20.724], [-11.246, 3.309, 20.702], [-8.795, -1.28, 20.738], [-12.456, 0.698, 20.709], [-10.013, -3.858, 20.758], [-13.684, -1.905, 20.707], [-10.002, 1.016, 20.593], [-6.346, -0.921, 20.556], [-11.245, -1.587, 20.727], [-7.556, -3.549, 20.559], [-12.473, -4.17, 20.556], [-8.773, -6.12, 20.73], [-9.378, 2.316, 22.747], [-5.704, 0.336, 22.803], [-10.611, -0.26, 22.814], [-6.936, -2.23, 22.74], [-11.843, -2.92, 22.804], [-8.152, -4.806, 22.807], [-8.158, 0.045, 22.82], [-11.833, 1.994, 22.799], [-9.394, -2.552, 22.839], [-13.051, -0.622, 22.816], [-10.6, -5.182, 22.838], [-14.297, -3.198, 22.814], [-7.521, 1.332, 24.942], [-11.197, 3.284, 24.942], [-8.746, -1.272, 24.942], [-12.423, 0.681, 24.942], [-9.972, -3.875, 24.942], [-13.648, -1.923, 24.942], [-9.972, 1.006, 24.942], [-6.295, -0.946, 24.942], [-11.197, -1.597, 24.942], [-7.521, -3.55, 24.942], [-12.423, -4.201, 24.942], [-8.746, -6.153, 24.942], [-9.359, 2.308, 27.039], [-5.682, 0.355, 27.039], [-10.584, -0.296, 27.039], [-6.908, -2.248, 27.039], [-11.81, -2.899, 27.039], [-8.133, -4.852, 27.039], [-8.133, 0.03, 27.039], [-11.81, 1.982, 27.039], [-9.359, -2.574, 27.039], [-13.036, -0.621, 27.039], [-10.584, -5.177, 27.039], [-14.261, -3.224, 27.039]]}, "notes_on_the_results": {"warnings": ["The ceramic's top, from which the height is taken, is at its highest O, and 0.22 Å above the bare face's. Of the atoms in its outer 1 Å, 4 of 5 O have risen by 0.20 to 0.22 Å. The rest have kept their heights within 0.1 Å.", "The ceramic itself would cleave for less than the work of adhesion, at 0.42 J/m²."]}, "run_times": ["search of a film's placings with PET-MAD (128 atoms): 151 s on 16 vCPUs (AMD EPYC).", "r²SCAN+rVV10 relaxation of a slab, 5 runs (48 to 128 atoms): 65 to 320 s each on 16 vCPUs (AMD EPYC, Intel Xeon).", "r²SCAN+rVV10 levels of a slab (128 atoms): 172 s on 16 vCPUs (AMD EPYC)."]}